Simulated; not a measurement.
{"material": "amorphous SiO₂/largely crystalline HfO₂ with an oxide layer of 50% Mg and 50% Sc, at 10.9×10¹⁴ cations/cm²", "family": "thinner and thicker dipole layers between amorphous silica and largely crystalline hafnia", "design": {"dopant": "Sc", "codopant": "Mg", "share": 50, "cations": 12}, "added_cations_1e14_per_cm2": {"Mg": 5.44, "Sc": 5.44}, "method": "Learned potentials made this structure. NEP89 quenched the two films, and PET-MAD relaxed them, and then, with every mass set to 25 u, melted the middle of the stack at 5000 K, held it at 3200 K for 4.5 ps, cooled it to 1400 K in 9 ps and then to 100 K, and relaxed it. r²SCAN at 500 eV (PAW, Γ point, dipole correction) then relaxed it for up to 12 steps, towards 0.12 eV/Å. Atoms tagged 0 stayed where the potentials put them, and those tagged 2 moved as one body. The undoped stacks' and crystalline oxides' values were calculated beforehand in the DFT code, with the same PAW files. A threshold shift is the vacuum step of a blank, which is the same stack with a layer of HfO₂, less this stack's. The blank's layer has as many cations as this one. What HSE06 adds to the blank is taken from a blank with eight. No cell was tested for whether bonds still join the silica to the hafnia.", "check_against_measurements": "At this dose the method failed its check. With La, Al and Y, mean shifts from the blank were 0.37 V off, where predicting no shift gives 0.29, though the three came out in the measured order. From the stack with no layer, which wasn't the check's zero, they were 0.20 V off. The measured values were interpolated or scaled from other doses, and the other elements and quantities are unchecked at this one. Measured with Mg alone, in other stacks: −0.2 V (Ritzenthaler et al., ICICDT 2015) and −0.5 V (Sato et al., VLSI Symposium 2008), both at unknown doses. Measured with Sc alone, in other stacks: −0.05 V for a whole film of its oxide, with fixed charge taken out (Adachi et al., ECS Transactions 11(4), 157, 2007).", "limits": "There is no silicon channel, gate metal or fixed charge, and the layer was put at the interface by hand. The potentials have no explicit long-range electrostatics. PET-MAD's energies favour large dipoles more than r²SCAN's do, so it probably exaggerates differences between layers. The slab's free faces can set its gap. The melt's height is fixed by an assumed volume for each oxide, which the added thickness mostly repeats.", "note": "This is one small glass. Its step scatters from glass to glass by 0.6 to 1.2 V, depending on the layer, so only the mean of many is a prediction. A state's shares are as the DFT code divides it among the atoms, and another division would give other shares.", "zero_of_the_shifts": "The blank only adds HfO₂ to HfO₂, which should shift nothing, yet its vacuum step lies 0.41 ± 0.05 V from that of the stack with no layer, for an unknown cause. So the zero of these shifts is unsure by about that much, and those from the blank were mostly more negative than the measured ones.", "threshold_shift_of_all_cells_V": {"mean": -0.558, "standard_error": 0.078, "cells": 127, "mean_from_the_stack_with_no_layer": -0.146}, "r2SCAN": {"vacuum_step_hafnia_less_silica_eV": -0.321, "slab_gap_eV": 4.037, "highest_filled_state_shares": {"O": 0.95, "Si": 0.0, "Hf": 0.04, "Sc": 0.0, "Mg": 0.0}, "lowest_empty_state_shares": {"O": 0.4, "Si": 0.05, "Hf": 0.07, "Sc": 0.46, "Mg": 0.03}, "threshold_shift_V": -1.335, "largest_force_left_eV_per_angstrom": 0.107, "dopants": {"Mg": {"effective_coordination_number": 4.89, "oxygen_bond_angstrom": 2.087, "share_of_its_oxygens_on_Si": 0.36, "share_of_its_oxygens_on_Hf": 0.71}, "Sc": {"effective_coordination_number": 5.06, "oxygen_bond_angstrom": 2.09, "share_of_its_oxygens_on_Si": 0.54, "share_of_its_oxygens_on_Hf": 0.54}}, "Si_O_Si_bridges": 37, "oxygens_on_one_Si": 22, "O_O_bonds": 0}, "structure_from_the_learned_potentials": {"cell_angstrom": [10.5, 10.5, 29.0], "elements": "O O O O O O O O Si O Si O O O Si O Si O O Si O Si O O Si Si Si O O O Si O O O Si O Si O O O Si O O O O O O O O Si Si Si Si O Si O O O O Si O O Si O Si O Si O O O Si Si Hf O O Hf Hf O O O O Hf O O O O O Hf O Hf O O O O Hf O O Hf O Hf O Hf O O O O O O Hf O O O O Hf Hf Hf O Hf O O Hf O O O Hf O Hf O O O Hf Hf O O Hf O Hf O O O Hf O Hf O Sc Sc Mg O Sc Mg O O O O O O O O O Mg Sc O Mg O O O Sc Mg O Sc Mg", "tags": "001010101101101100101000000111100101010101101000101000101111001110101011212122221212212111121121211212122211222212112122112122122122112111121211111111111111111111111111111", "positions_angstrom": [[5.346, 7.885, 5.443], [6.791, 5.822, 5.844], [4.334, 8.283, 10.047], [0.037, 2.566, 6.659], [0.508, 7.029, 11.398], [3.437, 4.273, 8.078], [4.028, 6.116, 13.966], [1.665, 0.792, 5.691], [0.508, 0.431, 15.018], [5.976, 0.4, 9.945], [1.586, 2.216, 6.453], [7.517, 4.43, 10.12], [8.792, 8.748, 12.901], [2.336, 8.826, 7.19], [7.254, 10.18, 9.295], [1.795, 3.561, 9.874], [7.77, 0.373, 6.292], [4.191, 5.452, 5.82], [7.201, 0.045, 13.675], [1.474, 7.513, 7.666], [5.863, 2.62, 11.324], [8.383, 5.905, 6.113], [7.542, 0.557, 7.888], [5.347, 9.317, 7.64], [9.937, 8.491, 5.903], [5.214, 8.133, 8.754], [2.143, 9.734, 5.828], [1.653, 2.063, 11.988], [7.025, 4.284, 12.816], [1.989, 9.283, 11.342], [7.367, 8.89, 13.721], [5.153, 6.782, 7.839], [8.458, 3.424, 7.979], [2.848, 4.411, 12.152], [2.932, 2.97, 8.893], [1.025, 9.434, 15.401], [5.375, 6.476, 6.242], [8.762, 6.315, 11.794], [8.534, 5.994, 7.738], [5.227, 2.854, 14.355], [9.028, 3.075, 6.481], [3.452, 9.459, 13.812], [9.91, 5.275, 9.56], [8.937, 9.77, 5.993], [0.235, 4.382, 11.808], [9.098, 7.178, 5.367], [3.725, 9.862, 5.387], [1.899, 6.135, 6.886], [8.406, 10.044, 10.455], [8.52, 4.809, 8.849], [2.851, 5.812, 12.944], [2.922, 4.879, 6.647], [5.168, 9.394, 6.011], [10.449, 7.977, 7.358], [0.921, 5.67, 15.32], [0.84, 8.941, 5.124], [6.836, 8.497, 9.323], [6.277, 8.35, 12.586], [2.02, 6.7, 15.982], [1.616, 3.561, 11.483], [6.382, 10.398, 5.578], [2.355, 1.893, 7.84], [1.866, 7.764, 10.828], [4.022, 2.144, 9.693], [6.513, 3.862, 14.309], [8.192, 1.866, 5.784], [4.998, 1.414, 10.727], [2.261, 3.598, 5.856], [1.783, 7.387, 9.256], [8.988, 4.465, 5.629], [10.057, 5.674, 11.104], [7.267, 3.423, 11.441], [3.875, 2.476, 23.451], [0.044, 0.425, 13.447], [2.586, 4.229, 23.821], [2.755, 6.054, 19.677], [1.21, 4.228, 22.351], [0.088, 9.478, 22.054], [7.867, 5.971, 21.86], [7.862, 9.473, 21.86], [6.506, 5.199, 15.259], [3.872, 9.476, 23.451], [3.792, 4.239, 16.143], [5.341, 5.977, 22.053], [5.026, 7.726, 23.872], [4.291, 8.185, 16.47], [2.614, 9.476, 21.868], [3.936, 6.222, 15.98], [9.043, 7.42, 17.351], [8.143, 6.018, 16.259], [1.473, 0.786, 20.187], [7.832, 7.725, 23.812], [6.949, 0.772, 20.096], [6.631, 7.633, 20.24], [1.209, 7.729, 22.352], [1.45, 4.02, 20.053], [2.581, 0.726, 23.822], [2.771, 9.51, 19.798], [1.004, 4.269, 16.127], [3.878, 5.976, 23.449], [6.901, 2.764, 18.098], [6.461, 4.227, 22.346], [1.408, 7.805, 20.243], [10.272, 7.729, 23.876], [5.028, 4.226, 23.873], [2.584, 7.729, 23.824], [3.938, 4.254, 19.947], [4.335, 2.549, 18.102], [9.12, 9.476, 23.443], [2.618, 5.98, 21.867], [0.09, 2.478, 22.055], [5.336, 9.478, 22.056], [1.752, 2.386, 17.944], [9.122, 2.477, 23.444], [3.058, 9.561, 15.737], [8.452, 2.313, 16.786], [5.024, 0.727, 23.875], [2.895, 2.407, 19.734], [7.83, 0.729, 23.808], [10.271, 0.727, 23.872], [0.089, 8.006, 18.581], [1.651, 9.473, 18.096], [7.833, 4.229, 23.821], [9.414, 9.77, 18.464], [6.454, 0.728, 22.343], [7.864, 2.485, 21.86], [3.083, 2.488, 16.386], [0.093, 5.979, 22.06], [10.275, 4.225, 23.874], [4.05, 0.536, 19.547], [1.207, 0.728, 22.35], [9.122, 5.975, 23.446], [3.003, 7.017, 11.805], [9.616, 2.27, 18.506], [6.456, 7.728, 22.342], [3.843, 7.831, 19.657], [0.261, 4.097, 18.303], [9.244, 7.641, 20.001], [9.292, 4.598, 19.576], [2.616, 2.474, 21.869], [7.987, 6.073, 19.791], [5.338, 2.478, 22.055], [5.451, 4.272, 18.571], [6.654, 4.356, 20.203], [7.85, 9.342, 19.813], [4.368, 8.848, 12.022], [5.44, 7.673, 18.518], [9.996, 1.043, 16.107], [6.072, 1.166, 14.979], [7.835, 8.03, 11.177], [4.282, 0.704, 16.147], [8.985, 4.346, 16.885], [7.481, 8.232, 15.191], [1.092, 6.052, 18.424], [6.851, 5.926, 17.994], [4.204, 0.475, 11.805], [7.196, 0.675, 16.581], [4.247, 5.931, 18.08], [9.881, 6.226, 15.046], [9.951, 7.189, 13.285], [2.191, 0.364, 12.648], [1.39, 5.873, 13.715], [8.018, 9.293, 16.894], [6.518, 9.322, 18.239], [7.593, 2.764, 14.961], [8.416, 2.303, 11.655], [5.841, 0.807, 18.415], [8.09, 2.748, 19.863], [1.986, 1.226, 15.019], [8.83, 0.508, 12.282], [0.349, 0.694, 18.392]]}, "structure_after_r2SCAN": {"cell_angstrom": [10.5, 10.5, 29.0], "elements": "O O O O O O O O Si O Si O O O Si O Si O O Si O Si O O Si Si Si O O O Si O O O Si O Si O O O Si O O O O O O O O Si Si Si Si O Si O O O O Si O O Si O Si O Si O O O Si Si Hf O O Hf Hf O O O O Hf O O O O O Hf O Hf O O O O Hf O O Hf O Hf O Hf O O O O O O Hf O O O O Hf Hf Hf O Hf O O Hf O O O Hf O Hf O O O Hf Hf O O Hf O Hf O O O Hf O Hf O Sc Sc Mg O Sc Mg O O O O O O O O O Mg Sc O Mg O O O Sc Mg O Sc Mg", "tags": "001010101101101100101000000111100101010101101000101000101111001110101011212122221212212111121121211212122211222212112122112122122122112111121211111111111111111111111111111", "positions_angstrom": [[5.346, 7.885, 5.443], [6.791, 5.822, 5.844], [4.339, 8.367, 10.021], [0.037, 2.566, 6.659], [0.44, 7.172, 11.291], [3.437, 4.273, 8.078], [4.168, 6.398, 13.681], [1.665, 0.792, 5.691], [0.501, 0.658, 14.751], [5.98, 0.395, 9.906], [1.586, 2.216, 6.453], [7.395, 4.528, 10.026], [8.843, 8.965, 12.735], [2.336, 8.826, 7.19], [7.252, 10.176, 9.261], [1.779, 3.529, 9.87], [7.77, 0.373, 6.292], [4.191, 5.452, 5.82], [7.202, 0.224, 13.47], [1.474, 7.513, 7.666], [5.857, 2.587, 11.33], [8.383, 5.905, 6.113], [7.542, 0.557, 7.888], [5.347, 9.317, 7.64], [9.937, 8.491, 5.903], [5.214, 8.133, 8.754], [2.143, 9.734, 5.828], [1.967, 2.309, 12.138], [6.709, 4.526, 12.619], [1.758, 9.498, 11.125], [7.425, 9.09, 13.544], [5.153, 6.782, 7.839], [8.458, 3.424, 7.979], [2.941, 4.708, 11.944], [2.932, 2.97, 8.893], [0.862, 9.604, 15.061], [5.375, 6.476, 6.242], [8.784, 6.372, 11.889], [8.534, 5.994, 7.738], [4.987, 3.146, 14.373], [9.028, 3.075, 6.481], [3.339, 9.52, 13.648], [9.862, 5.262, 9.633], [8.937, 9.77, 5.993], [0.34, 4.496, 11.844], [9.098, 7.178, 5.367], [3.725, 9.862, 5.387], [1.899, 6.135, 6.886], [8.443, 10.125, 10.358], [8.52, 4.809, 8.849], [2.906, 6.073, 12.778], [2.922, 4.879, 6.647], [5.168, 9.394, 6.011], [10.449, 7.977, 7.358], [1.092, 6.207, 15.198], [0.84, 8.941, 5.124], [6.854, 8.495, 9.304], [6.346, 8.445, 12.489], [2.292, 7.24, 15.684], [1.731, 3.713, 11.48], [6.382, 10.398, 5.578], [2.355, 1.893, 7.84], [1.769, 7.959, 10.726], [4.064, 2.163, 9.638], [6.29, 4.158, 14.15], [8.192, 1.866, 5.784], [5.007, 1.406, 10.675], [2.261, 3.598, 5.856], [1.803, 7.386, 9.224], [8.988, 4.465, 5.629], [10.058, 5.736, 11.16], [7.155, 3.565, 11.371], [3.965, 2.917, 23.036], [0.057, 0.715, 13.171], [2.676, 4.67, 23.406], [2.866, 6.488, 19.292], [1.299, 4.669, 21.936], [0.177, 9.919, 21.64], [7.957, 6.412, 21.446], [7.952, 9.914, 21.445], [6.372, 5.531, 15.052], [3.962, 9.917, 23.037], [3.858, 4.678, 16.097], [5.43, 6.418, 21.638], [5.116, 8.167, 23.457], [4.506, 8.552, 16.219], [2.703, 9.917, 21.454], [4.237, 6.598, 15.707], [8.962, 7.582, 17.338], [8.159, 6.388, 15.946], [1.546, 1.174, 19.751], [7.921, 8.166, 23.398], [7.079, 1.195, 19.708], [6.743, 8.066, 19.817], [1.299, 8.17, 21.938], [1.529, 4.43, 19.639], [2.671, 1.167, 23.408], [2.887, 9.949, 19.41], [1.122, 4.792, 15.941], [3.967, 6.417, 23.034], [6.991, 3.158, 17.72], [6.55, 4.669, 21.931], [1.507, 8.285, 19.827], [10.362, 8.17, 23.461], [5.118, 4.668, 23.459], [2.673, 8.17, 23.41], [4.0, 4.632, 19.53], [4.479, 2.848, 17.731], [9.21, 9.917, 23.029], [2.707, 6.421, 21.453], [0.18, 2.92, 21.64], [5.426, 9.92, 21.641], [1.891, 2.735, 17.529], [9.212, 2.918, 23.03], [2.954, 9.721, 15.64], [8.492, 2.706, 16.417], [5.113, 1.169, 23.461], [2.985, 2.791, 19.33], [7.92, 1.17, 23.394], [10.36, 1.168, 23.458], [0.152, 8.364, 18.284], [1.903, 9.864, 17.575], [7.923, 4.671, 23.407], [9.559, 10.124, 18.016], [6.543, 1.169, 21.929], [7.954, 2.926, 21.446], [3.334, 2.79, 16.012], [0.182, 6.42, 21.645], [10.364, 4.667, 23.46], [4.166, 0.964, 19.272], [1.297, 1.169, 21.936], [9.212, 6.416, 23.032], [2.926, 7.306, 11.699], [9.705, 2.682, 18.107], [6.546, 8.169, 21.928], [3.948, 8.284, 19.357], [0.385, 4.477, 17.928], [9.381, 8.1, 19.755], [9.362, 5.042, 19.105], [2.705, 2.915, 21.454], [8.086, 6.541, 19.329], [5.427, 2.92, 21.641], [5.502, 4.662, 18.177], [6.738, 4.807, 19.783], [7.977, 9.771, 19.443], [4.411, 8.883, 12.021], [5.506, 8.139, 18.173], [10.007, 1.386, 15.772], [6.055, 1.378, 14.747], [7.891, 8.052, 11.11], [4.352, 0.898, 15.896], [9.013, 4.677, 16.353], [7.569, 8.449, 15.021], [1.191, 6.498, 18.058], [6.861, 6.258, 17.573], [4.212, 0.47, 11.731], [7.264, 1.013, 16.244], [4.356, 6.415, 17.818], [10.07, 6.815, 14.996], [10.141, 7.575, 13.185], [2.211, 0.446, 12.521], [1.479, 6.177, 13.572], [8.098, 9.682, 16.59], [6.62, 9.744, 17.905], [7.418, 3.06, 14.653], [8.394, 2.556, 11.616], [5.929, 1.194, 18.081], [8.178, 3.216, 19.459], [2.039, 1.305, 14.857], [8.839, 0.705, 12.094], [0.45, 1.126, 17.952]]}, "run_times": ["melt and quench of 2 cells with the learned potential PET-MAD, 64 runs (171 atoms): 2,186 to 6,576 s each on 4 vCPUs (AMD EPYC, Intel Xeon).", "r²SCAN relaxation, 127 runs (171 atoms): 106 to 808 s each on 16 vCPUs (AMD EPYC, Intel Xeon).", "HSE06 single point, 4 runs (171 atoms): 643 to 748 s each on 16 vCPUs (AMD EPYC)."]}